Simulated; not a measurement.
{"formula": "C8H5NiS5", "space_group": "P2_1", "property": "band gap", "method": {"name": "HSE06, without phonons or spin–orbit coupling", "program": "dft", "known_error": "In our tests on 44 magnetic insulators of 3d metals, HSE06 missed the measured gap, mostly an edge of absorption, by 0.7 eV on average, and was usually too wide."}, "notes": ["Whether the gap is direct is judged in the zone of the magnetic cell, which is twice as large as the crystal's primitive cell and folds its bands.", "HSE06 can open a false gap in a magnetic chalcogenide, pnictide or intermetallic compound of V, Cr, Fe, Co or Ni that is really a metal, or make a real gap far too wide: in one of our tests three times the measured one.", "The remaining notes are on the crystal's structure and ground state.", "r²SCAN+rVV10 can choose the wrong magnetic order, or give one to a crystal that really has none."], "values": {"band_gap_eV": 1.36, "gap_type": "indirect", "least_direct_gap_eV": 1.39, "sizes_of_the_largest_moments_within_atomic_spheres_μB": {"Ni": 0.53}}, "structure": {"cell": {"a": 5.772, "b": 7.848, "c": 11.663, "beta": 99.62}, "sites": [["Ni", "2a", 0.0265, -0.0033, 0.2712], ["C", "2a", 0.0634, 0.3301, 0.872], ["C", "2a", -0.0312, 0.1227, 0.1113], ["C", "2a", 0.0845, 0.9617, 0.1005], ["C", "2a", 0.1568, 0.9675, 0.5293], ["C", "2a", 0.2506, 0.5895, 0.8557], ["C", "2a", 0.2656, 0.4095, 0.8394], ["C", "2a", 0.3501, 0.0452, 0.4978], ["C", "2a", 0.4476, 0.0132, 0.7229], ["H", "2a", 0.023, 0.1957, 0.8682], ["H", "2a", 0.0424, 0.2466, 0.0988], ["H", "2a", 0.255, 0.946, 0.0752], ["H", "2a", 0.3784, 0.6833, 0.8398], ["H", "2a", 0.4075, 0.3435, 0.8086], ["S", "2a", 0.0827, 0.4159, 0.5726], ["S", "2a", 0.1684, 0.9337, 0.6769], ["S", "2a", 0.3543, 0.0967, 0.3551], ["S", "2a", 0.4235, 0.5937, 0.3895], ["S", "2a", 0.4215, 0.5084, 0.139]], "relaxed_in": "r²SCAN+rVV10", "starting_structure": "a measured one from the Crystallography Open Database"}, "ground_state": {"method": "r²SCAN+rVV10", "program": "dft", "energy_above_hull_meV_per_atom": 272, "band_gap_eV": 0.57, "magnetic_order": "antiferromagnetic"}, "run_times": {"this_property": ["HSE06 single point with band energies (76 atoms, 9 k-points, bands at 9 k-points, spin-polarised): 2.1 min on 32 vCPUs (AMD EPYC)."]}}